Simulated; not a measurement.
{"formula": "Ba2Ga3Sn", "space_group": "Pmm2", "property": "Bader charges", "method": {"name": "r²SCAN, with Bader's analysis of the density", "program": "our DFT code", "known_error": "In our tests on over 100 crystals, our DFT code's and VASP's mean charges of an element differed by 0.01 e in the median, and by about 0.3 e at most, in perchlorates, where our DFT code's match a calculation with all the electrons."}, "notes": ["A Bader charge is not an oxidation state: in a salt it's usually smaller, and in an alloy it also counts how the atoms share the space.", "Our own script averages the atoms' charges, and gives any maximum of the density on a bond between two like atoms of a non-metal or metalloid to those atoms.", "Electrons between the atoms, as in an electride, count as an atom's unless the density has a maximum there.", "The values leave out spin–orbit coupling."], "values": {"mean_charges_e": {"Ba": 1.24, "Ga": -0.55, "Sn": -0.82}, "mean_basin_volumes_Å3": {"Ba": 30.1, "Ga": 28.4, "Sn": 36.9}}, "structure": {"cell": {"a": 4.502, "b": 5.174, "c": 7.822}, "sites": [["Ba", "1a", 0, 0, 0], ["Ba", "1c", 0.5, 0, 0.495], ["Ga", "1b", 0, 0.5, 0.3259], ["Ga", "1b", 0, 0.5, 0.6452], ["Ga", "1d", 0.5, 0.5, 0.18], ["Sn", "1d", 0.5, 0.5, 0.8321]], "relaxed_in": "r²SCAN", "starting_structure": "a calculated one from the Alexandria database"}, "ground_state": {"method": "r²SCAN", "program": "our DFT code", "energy_above_hull_meV_per_atom": 8, "magnetic_order": "none"}, "notes_on_the_results": {"notes": ["The remaining notes are on the crystal's structure and ground state.", "The crystal lies 8 meV per atom above another structure of this formula, one from Alexandria in space group Fmmm."]}, "run_times": {"this_property": ["Our DFT code, r²SCAN single point with Bader charges (6 atoms, 490 k-points): 42 s on 4 vCPUs (Intel Xeon)."]}}